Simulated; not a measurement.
{"formula": "RbFeNbTe3", "space_group": "P2_1/m", "property": "Bader charges", "method": {"name": "r²SCAN+rVV10, with Bader's analysis of the density", "program": "our DFT code", "known_error": "In our tests on over 100 crystals, our DFT code's and VASP's mean charges of an element differed by 0.01 e in the median, and by about 0.3 e at most, in perchlorates, where our DFT code's match a calculation with all the electrons."}, "notes": ["A Bader charge is not an oxidation state: in a salt it's usually smaller, and in an alloy it also counts how the atoms share the space.", "Our own script averages the atoms' charges, and gives any maximum of the density on a bond between two like atoms of a non-metal or metalloid to those atoms.", "Electrons between the atoms, as in an electride, count as an atom's unless the density has a maximum there.", "The values leave out spin–orbit coupling.", "The remaining notes are on the crystal's structure and ground state.", "r²SCAN+rVV10 can give a metal moments that are too large, or that the real one lacks, and can choose the wrong order.", "r²SCAN puts the magnetic metals Cr, Fe and Co too low in energy beside many of their compounds, so this crystal's energy above the hull may be too high."], "caution": "The crystal's structure or ground state is in some doubt; see the notes after the results.", "values": {"mean_charges_e": {"Rb": 0.77, "Fe": 0.39, "Nb": 1.25, "Te": -0.8}, "mean_basin_volumes_Å3": {"Rb": 28.5, "Fe": 14.3, "Nb": 15.6, "Te": 38.5}}, "structure": {"cell": {"a": 9.386, "b": 3.921, "c": 10.38, "beta": 114.39}, "sites": [["Rb", "2e", -0.0013, 0.25, 0.2307], ["Fe", "2e", 0.4817, 0.25, 0.9005], ["Nb", "2e", 0.5291, 0.25, 0.3137], ["Te", "2e", 0.2451, 0.25, 0.6508], ["Te", "2e", 0.303, 0.25, 0.0424], ["Te", "2e", 0.6578, 0.25, 0.6229]], "relaxed_in": "r²SCAN+rVV10", "starting_structure": "a calculated one from the Open Quantum Materials Database"}, "ground_state": {"method": "r²SCAN+rVV10", "program": "our DFT code", "energy_above_hull_meV_per_atom": 26, "magnetic_order": "ferrimagnetic", "kind_of_order_is_decided_in_this_method": false}, "notes_on_the_results": {"notes": ["The remaining notes are on the crystal's structure and ground state.", "The magnetic order is undecided, since the lowest states are too close to rank with confidence.", "The ground state's bands, in r²SCAN+rVV10, touch or overlap only slightly, and that functional can close a real gap."]}, "run_times": {"this_property": ["Our DFT code, r²SCAN+rVV10 single point with Bader charges (12 atoms, 280 k-points, spin-polarised): 80 s on 16 vCPUs (Intel Xeon)."]}}